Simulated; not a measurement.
{"formula": "Cs4KAt5", "space_group": "I4/mmm", "property": "electric field gradients and quadrupole couplings", "method": {"name": "r²SCAN+rVV10", "program": "dft", "known_error": "In our tests on 74 crystals, 83 quadrupole couplings of various elements lay typically 10% from the measured ones, and within 25% four times in five, though small ones can be far off."}, "notes": ["The gradients are for atoms at rest. Vzz is the tensor's principal value of largest size. A coupling is the size of eQVzz/h, for the isotope's tabulated quadrupole moment Q (Stone, IAEA, INDC(NDS)-0833, 2021). A site's number counts its element's sites in the structure's order.", "Spin–orbit coupling is left out, which can move the gradients at and beside At. In our tests it moved some heavy elements' by next to nothing, and Bi's in Bi₂Se₃ by over half.", "We haven't compared a gradient at At1, At2 and At3 with measurement, so the known error doesn't cover it.", "The remaining notes are on the crystal's structure and ground state.", "Nearly all the compounds of At from which the hull is built are copies of like elements' compounds, so a missing competing phase is likelier than usual.", "Spin–orbit coupling, left out unless a result names it, is strong in At. In our r²SCAN tests it raised four astatides' formation energies by 0.2 eV per At atom, lowered KAtF₄'s by as much, and narrowed the astatides' gaps by up to 0.9 eV.", "The gap in r²SCAN+rVV10 is typically 20 to 30% too narrow, by our tests.", "With spin–orbit coupling a gap in r²SCAN+rVV10 is usually too narrow, so it needn't be nearer the real one than the gap without."], "values": {"sites": {"Cs1": {"Vzz_1e21_V_per_m2": 0.99, "asymmetry": 0.0, "isotope": "133Cs", "quadrupole_coupling_size_MHz": 0.082, "highest_NQR_line_MHz": 0.018}, "Cs2": {"Vzz_1e21_V_per_m2": -0.37, "asymmetry": 0.0, "isotope": "133Cs", "quadrupole_coupling_size_MHz": 0.031, "highest_NQR_line_MHz": 0.007}, "K": {"Vzz_1e21_V_per_m2": -0.62, "asymmetry": 0.0, "Vzz_axis": "along c (towards a neighbouring At)", "isotope": "39K", "quadrupole_coupling_size_MHz": 0.898, "highest_NQR_line_MHz": 0.449}, "At1": {"Vzz_1e21_V_per_m2": -14.5, "asymmetry": 0.0}, "At2": {"Vzz_1e21_V_per_m2": 6.84, "asymmetry": 0.0}, "At3": {"Vzz_1e21_V_per_m2": 0.8, "asymmetry": 0.0}}}, "structure": {"cell": {"a": 5.472, "c": 38.496}, "sites": [["Cs", "4e", 0, 0, 0.1977], ["Cs", "4e", 0, 0, 0.401], ["K", "2a", 0, 0, 0], ["At", "2b", 0, 0, 0.5], ["At", "4e", 0, 0, 0.0949], ["At", "4e", 0, 0, 0.2994]], "relaxed_in": "r²SCAN+rVV10", "starting_structure": "a guess, made by putting other elements into another crystal's structure, with its cell estimated from like compounds, by learned potentials and a fit to DFT's volumes"}, "ground_state": {"method": "r²SCAN+rVV10", "program": "dft", "energy_above_hull_meV_per_atom": 46, "magnetic_order": "none"}, "run_times": {"this_property": ["r²SCAN+rVV10 single point with electric field gradients (10 atoms, 81 k-points): 48 s on 4 vCPUs (Intel Xeon)."]}}